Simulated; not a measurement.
{"formula": "TmCo2B2C", "space_group": "I4/mmm", "property": "surface energy and work function", "of": {"face": "(1 0 1)", "termination": "half a plane of Tm, with Co at 0.82 Å beneath it as cut"}, "method": {"name": "r²SCAN on a slab", "program": "our DFT code", "known_error": "In our r²SCAN tests on four faces of Fe and Ni, work functions were 0.25 to 1.0 eV too low, and Fe's mean surface energy matched measurement; other magnets' are untested."}, "notes": ["The slab was started in the crystal's magnetic order, and no other was tried at the face.", "The surface stress is rough: in our test on one face of a metal, it went from 0.8 to 1.9 N/m with the mesh and the thickness.", "The moments are sizes, for each element's outermost atoms, however deep those lie. Each is within a sphere whose radius is about 0.4 of its atom's shortest bond, so a change in that bond at the face changes the value by that alone.", "The cut leaves half of one plane on each side, and a face that ends in a whole plane can have very different values.", "The slab is bare and stoichiometric. A learned potential (PET-OMat) chose its cut and starting positions, from which r²SCAN relaxed it. A reconstruction may have been missed, and no other thickness was tried.", "The remaining notes are on the crystal's structure and ground state.", "Tm is calculated as trivalent, with its 4f electrons held in the core, so their moment and levels are left out. Its PAW file is pslibrary's, regenerated with an added f projector that was set by agreement with VASP.", "r²SCAN puts the magnetic metals Cr, Fe and Co too low in energy beside many of their compounds, so one that has been made can seem unstable, most of all where that element is among its competing phases.", "r²SCAN can give a metal moments that are too large, or that the real one lacks, and can choose the wrong order."], "values": {"surface_energy_J_per_m2": 2.45, "work_function_eV": 2.95, "tensile_surface_stress_averaged_over_directions_N_per_m": 0.1, "outer_atoms_move_out_from_slab_middle_A": {"Tm": -0.23}, "moment_within_spheres_of_topmost_atoms_μB": {"Co": 1.42}, "their_moment_within_spheres_in_the_crystal_μB": {"Co": 0.98}}, "structure": {"cell": {"a": 3.442, "c": 10.607}, "sites": [["Tm", "2a", 0, 0, 0], ["Co", "4d", 0, 0.5, 0.25], ["B", "4e", 0, 0, 0.3588], ["C", "2b", 0, 0, 0.5]], "relaxed_in": "r²SCAN", "starting_structure": "a calculated one from the Materials Project", "slab": {"atoms": 96, "thickness_A": 13.1, "surface_cell": {"a": 6.88, "b": 11.15, "gamma": 90.0}}}, "ground_state": {"method": "r²SCAN", "program": "our DFT code", "energy_above_hull_meV_per_atom": 22, "magnetic_order_without_4f_moments": "antiferromagnetic"}, "notes_on_the_results": {"notes": ["The cut breaks 20.8 Tm–Co (3.16 Å), 10.4 Co–B (2.07 Å), 10.4 Co–Co (2.43 Å), 10.4 Tm–C (2.43 Å) and 10.4 Tm–Tm (3.44 Å) bonds per nm², besides 20.8 Tm–B (2.86 Å) contacts, for the two new faces together."]}, "run_times": {"this_property": ["The learned potential PET-OMat, first guess at the structure, which DFT may not use (12 atoms): 12 s on 4 vCPUs (Intel Xeon).", "The learned potential PET-OMat, screening and relaxations of candidate slabs, 3 runs (at most 96 atoms): from 67 s (1 face) to 3.7 min (12 faces) on 16 vCPUs, summing to 6.1 min.", "Our DFT code, r²SCAN relaxation in a fixed cell, 4 runs (spin-polarised, cell with vacuum): from 96 s (24 atoms, 121 k-points, 7 steps) to 18 min (96 atoms, 24 k-points, 8 steps) on 16 vCPUs (Intel Xeon), summing to 41 min.", "Our DFT code, r²SCAN single point, 8 runs (spin-polarised): from 32 s (12 atoms, 1,792 k-points) to 21 min (96 atoms, 40 k-points, cell with vacuum) on 16 vCPUs (Intel Xeon), summing to 43 min.", "Together these used 24 vCPU-hours.", "These runs were for 4 cuts of its faces together."]}}